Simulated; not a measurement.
{"formula": "Sr2MgRh2", "space_group": "Immm", "property": "orbital make-up of the electronic states", "method": {"name": "r²SCAN, with Löwdin's projections of the states", "program": "our DFT code", "known_error": "In our tests on 61 crystals, our DFT code and VASP agreed within 0.05 eV on a centre and 1 point on a share nine times in ten, but another choice of orbitals often changes a share by 10 to 60% of itself, and typically moves a centre by 0.1 eV, or by 0.3 for an early metal's d and 0.7 for a metal's p."}, "notes": ["Our DFT code projects the states on free atoms' orbitals, made orthogonal by Löwdin's method, and our own script averages over energy, so counts and shares are approximate.", "A shell's centre is the mean energy of the middle 80% of its filled states, over all its element's atoms, and its marks are the means around their 10% and 90% points. Its count includes its share of the bonds, so a formally empty shell has one too.", "Energies are from the Fermi level, and states are counted down to −12 eV. A shell may have gaps between its marks, so its centre is a mean and needn't be a level. Weight in a distant band can pull a mark far out, and the centre too.", "Densities of states are of both spins, and are converged to about 5%, except beside narrow peaks and in dips. Those at the Fermi level are averaged over about 0.1 eV, so beside a steep edge they take in its tail.", "The rest of the states lies in shells that aren't named, such as most elements' outer s, or in no orbital, as between the atoms. Most metals' empty p shells aren't projected on, so their neighbours' counts and shares take in part of that weight.", "The empty d shell of Sr is projected on for the shares, and not for the counts.", "The d shell of Sr is wide enough to take in part of the neighbours' states, so its weight at the Fermi level can be too high."], "structure": {"cell": {"a": 4.255, "b": 6.01, "c": 9.338}, "sites": [["Sr", "4i", 0, 0, 0.3005], ["Mg", "2b", 0, 0.5, 0.5], ["Rh", "4g", 0, 0.2711, 0]], "relaxed_in": "r²SCAN", "starting_structure": "a calculated one from the Alexandria database"}, "values": {"filled_shells": {"Rh 4d": {"electrons_per_atom": 9.0, "centre_eV": -1.56, "lower_mark_eV": -2.5, "upper_mark_eV": -0.6}}, "states_at_the_fermi_level_per_eV_per_atom": 0.4, "mean_states_per_eV_per_atom_in_ranges_from_the_fermi_level": {"−1.5 to 0 eV": 1.43, "−0.3 to 0 eV": 0.5, "0 to 0.3 eV": 0.4, "0 to 1.5 eV": 0.44}, "shares_at_the_fermi_level_percent": {"Rh 4d": 40, "Sr 4d": 28, "the rest": 32}, "states_at_the_fermi_level_per_eV_per_atom_of_its_element": {"Sr 4d": 0.28, "Rh 4d": 0.41}}, "ground_state": {"method": "r²SCAN", "program": "our DFT code", "energy_above_hull_meV_per_atom": 9, "magnetic_order": "none"}, "notes_on_the_results": {"notes": ["Within 1.5 eV of the Fermi level the density of states, per eV and atom and averaged over about 0.1 eV, is highest (2.85) at −1.45 eV. It stays above half of that from −2.33 to −0.98 eV, which reaches beyond those 1.5 eV. Within 1.5 eV of the Fermi level it is lowest (0.39) at +0.05 eV."]}, "run_times": {"this_property": ["Our DFT code, r²SCAN single point with density of states, 2 runs (5 atoms, 10×10×10 k-mesh, 19×19×19 k-mesh for the density of states): 26 to 32 s each on 16 vCPUs (AMD EPYC).", "Of these, the runs added for the analysis of the shells (methods run: r²SCAN) used 8.5 vCPU-minutes.", "Of these, the runs added for the analysis of the Fermi level (methods run: r²SCAN) used 6.9 vCPU-minutes.", "A calculation may also rest on runs that weren't added for it."]}}